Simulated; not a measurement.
{"formula": "Ca2Ta2O7", "space_group": "Cmcm", "property": "electric field gradients and quadrupole couplings", "method": {"name": "r²SCAN", "program": "dft", "known_error": "In our tests on 74 crystals, 83 quadrupole couplings of various elements lay typically 10% from the measured ones, and within 25% four times in five, though small ones can be far off."}, "notes": ["The gradients are for atoms at rest. Vzz is the tensor's principal value of largest size. A coupling is the size of eQVzz/h, for the isotope's tabulated quadrupole moment Q (Stone, IAEA, INDC(NDS)-0833, 2021). A site's number counts its element's sites in the structure's order.", "Spin–orbit coupling is left out, which can move the gradients at and beside Ta. In our tests it moved some heavy elements' by next to nothing, and Bi's in Bi₂Se₃ by over half.", "The remaining notes are on the crystal's structure and ground state.", "In a wide-gap oxide of Ti, V, Nb, Ta, Mo or W, the gap in r²SCAN is typically 0 to 15% below the measured edge of absorption, by our tests."], "caution": "Some of these results are doubtful; see the notes after them.", "values": {"sites": {"Ca1": {"Vzz_1e21_V_per_m2": 3.59, "asymmetry": 0.49, "isotope": "43Ca", "quadrupole_coupling_size_MHz": 3.54, "highest_NQR_line_MHz": 0.74}, "Ca2": {"Vzz_1e21_V_per_m2": 1.28, "asymmetry": 0.46, "isotope": "43Ca", "quadrupole_coupling_size_MHz": 1.26, "highest_NQR_line_MHz": 0.264}, "Ta1": {"Vzz_1e21_V_per_m2": 5.81, "asymmetry": 0.89, "isotope": "181Ta", "quadrupole_coupling_size_MHz": 445, "highest_NQR_line_MHz": 87.3}, "Ta2": {"Vzz_1e21_V_per_m2": -13.3, "asymmetry": 0.38, "isotope": "181Ta", "quadrupole_coupling_size_MHz": 1017, "highest_NQR_line_MHz": 215}, "O1": {"Vzz_1e21_V_per_m2": 1.78, "asymmetry": 0.07, "Vzz_axis": "at 16° to its shortest bond (to Ta)", "isotope": "17O", "quadrupole_coupling_size_MHz": 1.1, "highest_NQR_line_MHz": 0.33}, "O2": {"Vzz_1e21_V_per_m2": -1.47, "asymmetry": 0.99, "isotope": "17O", "quadrupole_coupling_size_MHz": 0.908, "highest_NQR_line_MHz": 0.241}, "O3": {"Vzz_1e21_V_per_m2": 2.63, "asymmetry": 0.01, "Vzz_axis": "along a (towards a neighbouring Ta)", "isotope": "17O", "quadrupole_coupling_size_MHz": 1.63, "highest_NQR_line_MHz": 0.489}, "O4": {"Vzz_1e21_V_per_m2": -1.27, "asymmetry": 0.49, "Vzz_axis": "at 70° to its shortest bond (to Ta)", "isotope": "17O", "quadrupole_coupling_size_MHz": 0.784, "highest_NQR_line_MHz": 0.226}, "O5": {"Vzz_1e21_V_per_m2": -1.64, "asymmetry": 0.64, "Vzz_axis": "at 20° to its shortest bond (to Ta)", "isotope": "17O", "quadrupole_coupling_size_MHz": 1.01, "highest_NQR_line_MHz": 0.285}}}, "structure": {"cell": {"a": 3.892, "b": 27.05, "c": 5.585}, "sites": [["Ca", "4c", 0, 0.2808, 0.25], ["Ca", "4c", 0, 0.5566, 0.25], ["Ta", "4c", 0, 0.1603, 0.25], ["Ta", "4c", 0, 0.9457, 0.25], ["O", "4a", 0, 0, 0], ["O", "4c", 0, 0.454, 0.25], ["O", "4c", 0, 0.6485, 0.25], ["O", "8f", 0, 0.099, 0.0142], ["O", "8f", 0, 0.2079, 0.0048]], "relaxed_in": "r²SCAN", "starting_structure": "a guess, made by putting other elements into another crystal's structure, and relaxing or resizing it with learned potentials"}, "ground_state": {"method": "r²SCAN", "program": "dft", "energy_above_hull_meV_per_atom": 36, "magnetic_order": "none"}, "notes_on_the_results": {"notes": ["By Löwdin's projections, O1's p orbital along the axis of Vzz holds 1.64 electrons, and the two across it 1.70 each on average; O3's p orbital along the axis of Vzz holds 1.60 electrons, and the two across it 1.70 each on average; O5's p orbital along the axis of Vzz holds 1.66 electrons, and the two across it 1.66 each on average. These counts move charge from anions to cations, so they compare only between sites with like neighbours, and to about 0.03 electron. In our tests an imbalance of under 0.2 electron followed the gradient poorly.", "Where the asymmetry is near 1, Vzz's sign and axis say little.", "The remaining notes are on the crystal's structure and ground state.", "The crystal lies 36 meV per atom above another structure of this formula, one built by analogy with a form of Ca₂Nb₂O₇, in space group P2_1.", "Another structure of this formula, a measured one (COD 1001177) in space group Fd-3m, lies 21 meV per atom below the crystal."]}, "run_times": {"this_property": ["r²SCAN single point with electric field gradients (22 atoms, 160 k-points): 10 s on 16 vCPUs (AMD EPYC).", "r²SCAN single point (22 atoms, 160 k-points): 17 s on 16 vCPUs (AMD EPYC).", "Together these used 7.2 vCPU-minutes."]}}